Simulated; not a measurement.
{"title": "SiH₃CH₃(g) → SiH₂CH₃* + H*, at two bonded surface atoms (bare Ge and bare Ge) on otherwise H-covered Ge(110)", "sort": "dissociative adsorption", "process": "epitaxy on Ge from the vapour, or its doping, pretreatment or contamination", "equation": "SiH₃CH₃(g) → SiH₂CH₃* + H*", "surface": "H-covered Ge(110): unreconstructed. Each dangling bond bears H, except at the reacting site. The site is two bonded surface atoms (Ge and Ge), which are bare. What it costs to uncover a site isn't counted. In the equation, * marks a group on the surface.", "molecules": ["methylsilane"], "series": [{"series": "dissociative adsorption, as the crystal changes (reaction: SiH₃CH₃(g) → SiH₂CH₃* + H*; face: (110); cover of the other sites: H; site: two bonded surface atoms)", "what_changes": "the crystal", "here": "Ge, at two bonded surface atoms (bare Ge and bare Ge)"}, {"series": "dissociative adsorption, as the reaction changes (crystal: Ge; face: (110); cover of the other sites: H; at two bonded surface atoms (bare Ge and bare Ge))", "what_changes": "the reaction", "here": "SiH₃CH₃(g) → SiH₂CH₃* + H*"}, {"series": "dissociative adsorption, as the face changes (reaction: SiH₃CH₃(g) → SiH₂CH₃* + H*; crystal: Ge; cover of the other sites: H)", "what_changes": "the face", "here": "(110), at two bonded surface atoms (bare Ge and bare Ge)"}], "method": {"slab": "The slab has 5 atomic layers, and was built at the bulk's r²SCAN+rVV10 lattice constants. Its lowest layer is held, as is the underside's ending of H. The top's reconstruction and cover were chosen, and weren't tested against others. For this record DFT relaxed all but the 24 held atoms of the slab's 82 (Ge₆₀H₂₂), in a periodic cell of 12.00 by 11.31 Å at 90° (1.36 nm²) that is 27.5 Å high.", "dft": "Plane-wave PAW DFT in our DFT code, with a cutoff of 510 eV (around which the plane waves fade out), a 2×2 mesh of k-points shifted from Γ by 0.5 and 0.5 of a step, Gaussian smearing of 0.02 eV and a dipole correction. Each gas is one molecule in a box, at the same cutoff. Structures were converged on r²SCAN+rVV10's own forces, to 0.03 eV/Å unless a doubt says otherwise, by our optimiser, in which a learned potential only chooses the next point. Each energy is then a single point with a search for lower electronic states, magnetic ones included. The values in HSE06-D3(BJ), rev-vdW-DF2 and RPBE are such single points on r²SCAN+rVV10's structures, and not those methods' own minima or saddles. RPBE has no dispersion term, so can put a state that dispersion binds, as it does a large adsorbed molecule, far too high.", "search": "Paths were searched with the potential PET-MAD (PET-MAD-S 1.6, learned from r²SCAN without spin), with D3(BJ) added. From 2 choices of reacting atoms it relaxed 112 poses with the bonds half made, tried to climb from 16 of them to saddles, and drove the bonds from 10 other starts, and found 9 paths, repeats included. 3 of the lowest paths were then tried in DFT. The record gives one that runs downhill from the gas if there is one, and otherwise the lowest, preferring those without side reactions. Each saddle has a negative curvature in DFT, and was followed down on both sides. A lower path, or another reaction altogether, may exist. Any barrier between the gas and the path's start wasn't searched for in DFT.", "clusters": "A value “on a cluster” is the slab's in HSE06-D3(BJ), plus the named method's less HSE06-D3(BJ)'s on CH18Ge6Si, which is cut from each structure around the reacting atoms, with H on its 10 cut bonds. A gas is its own cluster. Those runs are our DFT code's, all-electron and scalar-relativistic, with the functionals in x2c-TZVPPall with added diffuse functions, and with no counterpoise correction. CCSD(T) is on restricted Hartree–Fock orbitals, with a frozen core and frozen natural orbitals, in x2c-TZVPPall, and MP2 adds the step to x2c-QZVPPall with diffuse functions, without extrapolating. Whatever the cluster leaves out, such as most of a molecule's binding by dispersion, stays the hybrid's. As a test of the cut, the change from r²SCAN+rVV10 to HSE06-D3(BJ) in the barrier differs by 0.03 eV between cluster and slab, or 4% of that value.", "zero_point_terms": "They are harmonic, from the vibrations of 16 atoms at and around the reacting bonds, with all the others held. Each is for r²SCAN+rVV10's own states, and needn't suit a method whose value is between others.", "warnings": "The optimiser's points go through the program's interface for dynamics, which can warn of a trajectory's energy whenever the search jumps to an unrelated structure. A real change of electronic state at a given structure shows against its single point, and is then listed as a doubt."}, "known_errors": ["This sort of step missed our check against measurements. Against 3 measured activation energies of hydrides' and HCl's sticking on Si(001) and Ge(001), with zero-point terms added and the lowest of our mechanisms for each, r²SCAN+rVV10 was off by 0.33 eV on average (98% of their mean size), and too low in each. On the same structures the error was 0.26 eV (77%) in HSE06-D3(BJ), 0.21 eV (62%) in rev-vdW-DF2, 0.19 eV (57%) in RPBE. An apparent activation energy of sticking is only a rough measure of the saddle's energy from the gas.", "In 94 random steps of this kind, a second search with two to four times the tries found a path more than 0.1 eV lower, or one with no barrier, in 6, where barriers averaged 1.0 eV. Six slower ones hadn't ended, and neither search can find a mechanism that wasn't among its routes.", "On our structures, mostly of non-metals, VASP's single points repeated 133 of r²SCAN+rVV10's barriers to 0.008 eV on average (1% of their mean size), and 159 reaction energies to 0.012 eV (1%). A finer k-mesh moved such values by under 0.01 eV on average (under 1%), and by 0.17 eV at most.", "Energies are electronic ones, extrapolated to no smearing, with no zero-point, thermal or entropy terms and no spin–orbit coupling. They hold for this slab and coverage, and the slab's size wasn't varied for this case."], "reacting_bonds": {"site_and_mechanism": "SiH₂CH₃ goes to a surface Ge atom and H to the other", "bonds_to_form": ["Si83–Ge8", "H88–Ge4"], "bonds_to_break": ["Si83–H88"]}, "outcome": "One saddle was found on the path.", "values": [{"quantity": "barrier", "definition": "The energy of the saddle less that of the path's start.", "eV": {"r²SCAN+rVV10": 0.72, "CCSD(T) on a cluster": 0.87, "HSE06-D3(BJ)": 0.79, "rev-vdW-DF2": 0.86, "RPBE": 0.85, "ωB97M-V on a cluster": 0.9}, "agreement": "The slab's 3 methods with dispersion span 0.14 eV, or 19% of r²SCAN+rVV10's value.", "zero_point_term_to_add_eV": {"r²SCAN+rVV10": -0.03}}, {"quantity": "saddle's energy from the gas", "definition": "The energy of the saddle less that of the reactants apart. It's negative where the saddle lies below the gas's level.", "eV": {"r²SCAN+rVV10": 0.31, "CCSD(T) on a cluster": 0.43, "HSE06-D3(BJ)": 0.24, "rev-vdW-DF2": 0.51, "RPBE": 1.03, "ωB97M-V on a cluster": 0.41}, "agreement": "The slab's 3 methods with dispersion agree on the sign, and span 0.27 eV, or 87% of r²SCAN+rVV10's value. RPBE, without dispersion, has the same sign as r²SCAN+rVV10.", "zero_point_term_to_add_eV": {"r²SCAN+rVV10": -0.01}}, {"quantity": "reverse barrier", "definition": "The energy of the saddle less that of the path's end.", "eV": {"r²SCAN+rVV10": 1.98, "CCSD(T) on a cluster": 2.21, "HSE06-D3(BJ)": 2.06, "rev-vdW-DF2": 1.77, "RPBE": 1.76, "ωB97M-V on a cluster": 2.18}, "agreement": "The slab's 3 methods with dispersion span 0.29 eV, or 15% of r²SCAN+rVV10's value.", "zero_point_term_to_add_eV": {"r²SCAN+rVV10": -0.05}}, {"quantity": "largest rise", "definition": "Each method's own largest rise from one state to a later one, between the reactants and the products, among the states that it calculated. In r²SCAN+rVV10 it's from the path's start to the saddle.", "eV": {"r²SCAN+rVV10": 0.72, "CCSD(T) on a cluster": 0.87, "HSE06-D3(BJ)": 0.79, "rev-vdW-DF2": 0.86, "RPBE": 1.03, "ωB97M-V on a cluster": 0.9}, "agreement": "The slab's 3 methods with dispersion span 0.14 eV, or 19% of r²SCAN+rVV10's value.", "zero_point_term_to_add_eV": {"r²SCAN+rVV10": -0.03}}, {"quantity": "adsorption energy", "definition": "The energy of the path's start less that of the reactants apart. It's negative where the gas binds, before it reacts. Only places near the reacting sites were searched.", "eV": {"r²SCAN+rVV10": -0.41, "CCSD(T) on a cluster": -0.44, "HSE06-D3(BJ)": -0.55, "rev-vdW-DF2": -0.35, "RPBE": 0.18, "ωB97M-V on a cluster": -0.49}, "agreement": "The slab's 3 methods with dispersion agree on the sign, and span 0.20 eV, or 49% of r²SCAN+rVV10's value. RPBE, without dispersion, has the opposite sign to r²SCAN+rVV10.", "zero_point_term_to_add_eV": {"r²SCAN+rVV10": 0.02}}, {"quantity": "reaction energy", "definition": "The energy of the path's end less that of the reactants apart. It's negative where the step releases energy. The product is the minimum in which this path ends, and may not be the lowest.", "eV": {"r²SCAN+rVV10": -1.67, "CCSD(T) on a cluster": -1.78, "HSE06-D3(BJ)": -1.82, "rev-vdW-DF2": -1.25, "RPBE": -0.73, "ωB97M-V on a cluster": -1.76}, "agreement": "The slab's 3 methods with dispersion agree on the sign, and span 0.57 eV, or 34% of r²SCAN+rVV10's value. RPBE, without dispersion, has the same sign as r²SCAN+rVV10.", "zero_point_term_to_add_eV": {"r²SCAN+rVV10": 0.04}}], "rate_constants": {"about": "log₁₀ of rates in s⁻¹ over one saddle at one site, by harmonic transition-state theory. Each takes its method's energies, and r²SCAN+rVV10's quantum vibrations of the atoms that the zero-point terms cover, with those under 50 cm⁻¹ raised to that. The spread is that of the methods with dispersion. It isn't the whole error, since tunnelling, other paths, anharmonic motion and the other atoms' entropy are left out. None is given where a barrier is too low for the theory, or from a molecule that the method binds by under 3kT. They haven't been checked against measurements, and aren't rates of growth or etching.", "tables": [{"of": "From the gas over the saddle. It's for a free site and an ideal gas at 1 Torr, and holds while adsorbed molecules mostly desorb again. None is given where they would mostly fill the site.", "rates": [{"celsius": 300, "log10_per_second": {"r²SCAN+rVV10": -1.3, "CCSD(T) on a cluster": -2.4, "HSE06-D3(BJ)": -0.7, "rev-vdW-DF2": -3.1, "RPBE": -7.7, "ωB97M-V on a cluster": -2.2}, "spread_in_decades": 2.4}, {"celsius": 400, "log10_per_second": {"r²SCAN+rVV10": -0.8, "CCSD(T) on a cluster": -1.7, "HSE06-D3(BJ)": -0.3, "rev-vdW-DF2": -2.4, "RPBE": -6.3, "ωB97M-V on a cluster": -1.6}, "spread_in_decades": 2.1}, {"celsius": 500, "log10_per_second": {"r²SCAN+rVV10": -0.5, "CCSD(T) on a cluster": -1.2, "HSE06-D3(BJ)": 0.0, "rev-vdW-DF2": -1.8, "RPBE": -5.2, "ωB97M-V on a cluster": -1.1}, "spread_in_decades": 1.8}]}, {"of": "From the path's start over the saddle. The molecule can desorb instead, so this doesn't rank gases by how readily they react.", "rates": [{"celsius": 300, "log10_per_second": {"r²SCAN+rVV10": 6.0, "CCSD(T) on a cluster": 4.7, "HSE06-D3(BJ)": 5.4, "rev-vdW-DF2": 4.7, "RPBE": null, "ωB97M-V on a cluster": 4.4}, "spread_in_decades": 1.6}, {"celsius": 400, "log10_per_second": {"r²SCAN+rVV10": 6.9, "CCSD(T) on a cluster": 5.8, "HSE06-D3(BJ)": 6.4, "rev-vdW-DF2": 5.8, "RPBE": null, "ωB97M-V on a cluster": 5.5}, "spread_in_decades": 1.4}, {"celsius": 500, "log10_per_second": {"r²SCAN+rVV10": 7.5, "CCSD(T) on a cluster": 6.6, "HSE06-D3(BJ)": 7.1, "rev-vdW-DF2": 6.6, "RPBE": null, "ωB97M-V on a cluster": 6.4}, "spread_in_decades": 1.1}]}, {"of": "Backwards from the path's end over the saddle.", "rates": [{"celsius": 300, "log10_per_second": {"r²SCAN+rVV10": -3.7, "CCSD(T) on a cluster": -5.8, "HSE06-D3(BJ)": -4.4, "rev-vdW-DF2": -1.8, "RPBE": -1.8, "ωB97M-V on a cluster": -5.5}, "spread_in_decades": 4.0}, {"celsius": 400, "log10_per_second": {"r²SCAN+rVV10": -1.2, "CCSD(T) on a cluster": -2.9, "HSE06-D3(BJ)": -1.7, "rev-vdW-DF2": 0.4, "RPBE": 0.5, "ωB97M-V on a cluster": -2.7}, "spread_in_decades": 3.3}, {"celsius": 500, "log10_per_second": {"r²SCAN+rVV10": 0.7, "CCSD(T) on a cluster": -0.8, "HSE06-D3(BJ)": 0.2, "rev-vdW-DF2": 2.1, "RPBE": 2.1, "ωB97M-V on a cluster": -0.6}, "spread_in_decades": 2.9}]}]}, "states": {"about": "All of these are r²SCAN+rVV10's, unless a key names another method. An atom's number is its place in the cell, and a bonded neighbour is any atom within about 1.3 times the sum of the covalent radii, which at a saddle can be a mere contact. Energies count from the surface before the step, with any arriving gas far away. An imaginary wavenumber is from DFT's curvature along a direction that the optimiser's model gave, so its size is a lower limit. Stiff vibrations are the harmonic ones above 1300 cm⁻¹, of the atoms around the reacting bonds alone. Bader's charges are left out where their basins were doubtful, and on a slab with covalent bonds between like atoms, where their signs can mislead. Löwdin's are on another scale, and are too positive by the electrons that their orbitals miss, as their mean shows. A slab's gap and edges are those of the whole thin slab at its k-points, surface states and underside included, so they aren't the material's own. Those points omit Γ, so they can overstate even the slab's gap, and serve only to compare states. Where a molecule has no bound empty level, its LUMO is a state of its box. The dipole is the whole cell's, and is positive where its positive end is on top.", "in_order": [{"state": "the surface before the step", "is": "a minimum", "stiff_vibrations_per_cm": [2015, 2043], "bonded_neighbours_Å": {"Ge4": "Ge8 2.43, Ge7 2.43, Ge16 2.43", "Ge8": "Ge4 2.43, Ge5 2.50, Ge20 2.57"}, "loewdin_charges_e": {"Ge4": 0.18, "Ge8": -0.08, "mean of all atoms": 0.03}, "gap_eV": {"r²SCAN+rVV10": 0.98, "HSE06-D3(BJ)": 1.33}, "band_edges_from_the_vacuum_eV": {"r²SCAN+rVV10": {"highest_filled": -5.0, "lowest_empty": -4.02}, "HSE06-D3(BJ)": {"highest_filled": -5.14, "lowest_empty": -3.81}}, "dipole_e_Å": -0.06}, {"state": "the arriving gas", "is": "a molecule of SiCH₆", "lengths_Å": {"Si83–H88": 1.48}, "stiff_vibrations_per_cm": [1457, 1458, 2216, 2217, 2221, 3039, 3117, 3118], "bonded_neighbours_Å": {"Si83": "H90 1.48, H89 1.48, H88 1.48, C84 1.87", "H88": "Si83 1.48"}, "loewdin_charges_e": {"Si83": 0.74, "H88": -0.1, "mean of all atoms": 0.04}, "homo_lumo_gap_eV": {"r²SCAN+rVV10": 8.06, "HSE06-D3(BJ)": 8.33}}, {"state": "the path's start", "is": "a minimum", "energy_eV": -0.41, "lengths_Å": {"Si83–Ge8": 4.17, "H88–Ge4": 2.02, "Si83–H88": 1.53}, "bonded_neighbours_Å": {"Ge4": "Ge16 2.45, Ge7 2.45, Ge8 2.46", "Ge8": "Ge4 2.46, Ge5 2.50, Ge20 2.53", "Si83": "H90 1.48, H89 1.48, H88 1.53, C84 1.85", "H88": "Si83 1.53"}, "loewdin_charges_e": {"Ge4": 0.2, "Ge8": -0.14, "Si83": 0.8, "H88": -0.11, "mean of all atoms": 0.03}, "gap_eV": {"r²SCAN+rVV10": 1.34, "HSE06-D3(BJ)": 1.7}, "dipole_e_Å": 0.29}, {"state": "the saddle", "is": "a saddle", "energy_eV": 0.31, "lengths_Å": {"Si83–Ge8": 2.88, "H88–Ge4": 1.64, "Si83–H88": 1.87}, "angles_deg": {"H88–Si83–Ge8": 79, "Si83–H88–Ge4": 102}, "imaginary_wavenumber_per_cm": 279, "bonded_neighbours_Å": {"Ge4": "H88 1.64, Ge7 2.46, Ge16 2.47, Ge8 2.48, Si83 2.72", "Ge8": "Ge5 2.48, Ge4 2.48, Ge20 2.48, Si83 2.88", "Si83": "H90 1.48, H89 1.49, H88 1.87, C84 1.86, Ge4 2.72, Ge8 2.88", "H88": "Ge4 1.64, Si83 1.87"}, "loewdin_charges_e": {"Ge4": 0.08, "Ge8": -0.17, "Si83": 0.81, "H88": -0.03, "mean of all atoms": 0.03}, "gap_eV": {"r²SCAN+rVV10": 1.42, "HSE06-D3(BJ)": 1.77}, "dipole_e_Å": 0.24}, {"state": "the path's end", "is": "a minimum", "energy_eV": -1.67, "lengths_Å": {"Si83–Ge8": 2.39, "H88–Ge4": 1.54, "Si83–H88": 3.9}, "bonded_neighbours_Å": {"Ge4": "H88 1.54, Ge16 2.43, Ge7 2.44, Ge8 2.44", "Ge8": "Si83 2.39, Ge4 2.44, Ge5 2.44, Ge20 2.44", "Si83": "H90 1.48, H89 1.49, C84 1.87, Ge8 2.39", "H88": "Ge4 1.54"}, "loewdin_charges_e": {"Ge4": 0.09, "Ge8": -0.05, "Si83": 0.63, "H88": -0.03, "mean of all atoms": 0.03}, "gap_eV": {"r²SCAN+rVV10": 2.1, "HSE06-D3(BJ)": 2.46}, "dipole_e_Å": 0.14}]}, "structures": {"about": "Positions in Å of the reacting groups and the atoms that hold them, with the vacuum along +z. The slab is periodic in its plane, so two bonded atoms may be printed a cell apart. The minima and saddles are r²SCAN+rVV10's.", "the path's start": "Ge4 2.19 4.55 14.91; Ge5 5.92 4.33 15.19; Ge7 0.02 5.64 15.16; Ge8 4.08 5.96 15.63; Ge16 2.02 2.81 13.19; Ge20 3.97 7.00 13.32; Si83 1.99 3.15 17.90; C84 3.67 3.48 18.61; H85 4.07 4.43 18.26; H86 3.61 3.51 19.70; H87 4.38 2.69 18.33; H88 2.06 3.16 16.37; H89 1.48 1.80 18.24; H90 1.00 4.18 18.26", "the saddle": "Ge4 2.13 4.45 14.97; Ge5 5.92 4.29 15.18; Ge7 -0.01 5.65 15.15; Ge8 4.07 5.90 15.51; Ge16 2.00 2.76 13.17; Ge20 4.00 7.06 13.31; Si83 2.40 4.92 17.64; C84 3.84 4.15 18.54; H85 4.73 4.77 18.48; H86 3.55 4.04 19.58; H87 4.08 3.17 18.14; H88 2.15 3.58 16.36; H89 1.12 4.31 18.10; H90 2.21 6.37 17.89", "the path's end": "Ge4 2.01 4.25 15.17; Ge5 5.98 4.26 15.18; Ge7 0.01 5.63 15.19; Ge8 3.99 5.67 15.25; Ge16 2.00 2.81 13.21; Ge20 4.00 7.08 13.25; Si83 3.83 6.66 17.42; C84 4.81 5.62 18.62; H85 5.88 5.66 18.40; H86 4.66 5.97 19.65; H87 4.50 4.57 18.57; H88 2.00 3.36 16.43; H89 2.39 6.65 17.79; H90 4.29 8.07 17.46"}, "run_times": ["relaxations with the learned potential PET-MAD and D3(BJ) (82 atoms): 18 s on 8 vCPUs (Intel Xeon).", "search for the step's paths with the learned potential PET-MAD and D3(BJ) (90 atoms): 643 s on 16 vCPUs (Intel Xeon).", "r²SCAN+rVV10 relaxation in our DFT code, with the learned potential PET-MAD choosing the steps, 4 runs (82 to 90 atoms): 89 to 135 s each on 16 vCPUs (AMD EPYC).", "r²SCAN+rVV10 single point in our DFT code, with a search for lower electronic states, 7 runs (82 to 90 atoms): 158 to 331 s each on 16 vCPUs (AMD EPYC, Intel Xeon).", "r²SCAN+rVV10 relaxation of a molecule in our DFT code, with the learned potential PET-MAD choosing the steps (8 atoms): 19 s on 8 vCPUs (AMD EPYC).", "r²SCAN+rVV10 single point of a molecule in our DFT code, with a search for lower electronic states (8 atoms): 18 s on 8 vCPUs (AMD EPYC).", "r²SCAN+rVV10 search for saddles and their ends in our DFT code, with the learned potential PET-MAD choosing the steps (90 atoms): 1,470 s on 16 vCPUs (AMD EPYC).", "rev-vdW-DF2 single point of a molecule in our DFT code, with a search for lower electronic states (8 atoms): 14 s on 8 vCPUs (AMD EPYC).", "RPBE single point of a molecule in our DFT code, with a search for lower electronic states (8 atoms): 9 s on 8 vCPUs (AMD EPYC).", "HSE06-D3(BJ) single point of a molecule in our DFT code, with a search for lower electronic states (8 atoms): 14 s on 8 vCPUs (AMD EPYC).", "rev-vdW-DF2 single point in our DFT code, with a search for lower electronic states (82 atoms): 182 s on 16 vCPUs (AMD EPYC).", "RPBE single point in our DFT code, with a search for lower electronic states (82 atoms): 160 s on 16 vCPUs (Intel Xeon).", "HSE06-D3(BJ) single point in our DFT code, with a search for lower electronic states (82 atoms): 23 s on one H200.", "rev-vdW-DF2 single points on 3 structures in our DFT code, with a search for lower electronic states (90 atoms): 352 s on 16 vCPUs (AMD EPYC).", "RPBE single points on 3 structures in our DFT code, with a search for lower electronic states (90 atoms): 385 s on 16 vCPUs (AMD EPYC).", "HSE06-D3(BJ) single points on 3 structures in our DFT code, with a search for lower electronic states (90 atoms): 62 s on one H200.", "r²SCAN+rVV10 force constants by finite differences in our DFT code, 4 runs (82 to 90 atoms): 974 to 2,278 s each on 16 vCPUs (AMD EPYC, Intel Xeon).", "r²SCAN+rVV10 force constants by finite differences in our DFT code (8 atoms): 98 s on 8 vCPUs (AMD EPYC).", "single points of a molecule or a capped cluster in HSE06-D3(BJ), ωB97M-V, r²SCAN+rVV10, in a triple-zeta basis, in our DFT code, 5 runs (8 to 26 atoms): 5 to 52 s each on 8 vCPUs (AMD EPYC, Intel Xeon).", "CCSD(T) of a molecule or a capped cluster in a triple-zeta basis, with MP2 in a quadruple-zeta one, in our DFT code, 4 runs (18 to 26 atoms): 76 to 230 s each on 32 vCPUs (AMD EPYC, Intel Xeon).", "CCSD(T) of a molecule or a capped cluster in a triple-zeta basis, with MP2 in a quadruple-zeta one, in our DFT code (8 atoms): 9 s on 8 vCPUs (AMD EPYC)."]}